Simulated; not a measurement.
{"formula": "C7H10FN3O3S", "space_group": "P-1", "property": "refractive index and optical absorption", "method": {"name": "r²SCAN+rVV10 by independent particles, moved to HSE06's gap, without excitons, local fields, phonons or spin–orbit coupling", "program": "dft", "known_error": "In our tests on three crystals of molecules or rare-gas atoms the refractive index was 6 to 9% too high, partly because their relaxed cells are denser than the measured ones."}, "notes": ["Local fields, which are strong in a molecule or a molecular ion, would lower the index most along its bonds, and can halve the birefringence, though they hardly changed a carbonate's.", "The onsets rest on HSE06's gap, which is too narrow in such crystals, and leave out excitons, which lower a real edge and so take back much of that error, or reverse it. In our two tests, that gap lay 0.3 and 0.4 eV above the measured edge of absorption.", "Coordinates of k are in the reciprocal axes of the conventional cell.", "The remaining notes are on the crystal's structure and ground state.", "In a crystal of molecules, the gap in r²SCAN+rVV10 was typically 35 to 45% narrower than by G₀W₀ in our tests."], "values": {"refractive_index_at_long_wavelengths": 1.68, "electronic_permittivity": 2.81, "refractive_index_at_589_nm": 1.71, "refractive_index_at_589_nm_by_polarisation": {"at 29° from b": 1.58, "at 38° from c": 1.74, "at 8° from a": 1.79}, "birefringence_at_long_wavelengths": 0.185, "birefringence_at_589_nm": 0.205, "abbe_number": 31, "onset_of_direct_absorption_at_1_per_μm_eV": 4.95, "onset_above_band_gap_eV": 0.12, "onset_of_direct_absorption_at_10_per_μm_eV": 5.13, "direct_absorption_at_589_nm_per_μm": 0, "efficiency_of_an_ideal_solar_cell_0.5_μm_thick_by_direct_absorption_percent": 0.0}, "structure": {"cell": {"a": 7.139, "b": 7.233, "c": 10.871, "alpha": 73.73, "beta": 84.01, "gamma": 63.11}, "sites": [["C", "2i", 0.0201, 0.2868, 0.381], ["C", "2i", 0.2237, 0.8423, 0.9356], ["C", "2i", 0.2668, 0.7263, 0.0636], ["C", "2i", 0.3861, 0.3021, 0.9565], ["C", "2i", 0.3788, 0.8852, 0.8637], ["C", "2i", 0.4228, 0.1866, 0.0836], ["C", "2i", 0.463, 0.653, 0.1186], ["H", "2i", 0.0346, 0.0022, 0.3724], ["H", "2i", 0.0522, 0.5564, 0.3706], ["H", "2i", 0.0713, 0.8992, 0.892], ["H", "2i", 0.1466, 0.6922, 0.1206], ["H", "2i", 0.2663, 0.459, 0.621], ["H", "2i", 0.2774, 0.0043, 0.3746], ["H", "2i", 0.2696, 0.703, 0.6102], ["H", "2i", 0.288, 0.3229, 0.3706], ["H", "2i", 0.3012, 0.1527, 0.1387], ["H", "2i", 0.4999, 0.4387, 0.7824], ["O", "2i", 0.1029, 0.137, 0.6786], ["O", "2i", 0.4229, 0.8452, 0.6326], ["O", "2i", 0.4377, 0.156, 0.6676], ["N", "2i", 0.1182, 0.0828, 0.3764], ["N", "2i", 0.1288, 0.3975, 0.3745], ["N", "2i", 0.1875, 0.6213, 0.6051], ["S", "2i", 0.331, 0.0178, 0.6984], ["F", "2i", 0.1949, 0.3739, 0.9036]], "relaxed_in": "r²SCAN+rVV10", "starting_structure": "a measured one from the Crystallography Open Database"}, "ground_state": {"method": "r²SCAN+rVV10", "program": "dft", "energy_above_hull_meV_per_atom": 178, "magnetic_order": "none"}, "notes_on_the_results": {"notes": ["Every transition is moved up by 0.81 eV, which makes the least direct gap 4.89 eV, as in HSE06. The band gap in HSE06 is 4.83 eV, and without phonons nothing is absorbed between the two.", "The transition across r²SCAN+rVV10's least direct gap, at the zone-boundary point k = (0, 0.5, 0), is forbidden or nearly so: its Kane energy 2|p|²/m is under 0.01 eV. The first transition at that point whose mean Kane energy is 1 eV or more lies 0.24 eV higher.", "Some polarisation reaches 1 per μm at 4.91 eV, and at 5.47 eV all of them do, a spread of 0.56 eV. The first polarisation lies at 24° from a and the last at 49° from a, 48° apart.", "Up to 12 eV, the mean ε₂, smoothed by 0.1 eV, has peaks of 4.1 at 6.0 eV and 2.7 at 7.5 eV.", "The remaining notes are on the crystal's structure and ground state.", "Its volume ends 6% smaller than in the measured structure from which it began. The calculation leaves out thermal and zero-point expansion."]}, "run_times": {"this_property": ["HSE06 single point with band energies (50 atoms, 18 k-points, bands at 6 k-points): 24 s on 16 vCPUs (AMD EPYC).", "r²SCAN+rVV10 single point with independent-particle optics (50 atoms, 40 k-points, 203 bands, k·p interpolation between the k-points): 56 s on 16 vCPUs (Intel Xeon).", "r²SCAN+rVV10 single point with independent-particle optics (50 atoms, 40 k-points, 1 k-point for the optics, 75 empty bands): 25 s on 16 vCPUs (AMD EPYC).", "Together these used 28 vCPU-minutes."]}}